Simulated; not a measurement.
{"formula": "GaSb", "space_group": "F-43m", "property": "a dopant's or impurity's charge states, levels and formation energy", "of": {"defect": "B on Sb's site"}, "series": ["Guests on Sb's site in GaSb (F-43m)", "B on Sb's site in different crystals"], "results": {"r²SCAN+rVV10": {"method": {"name": "r²SCAN+rVV10 supercell at one k-point, searched from several starting structures in PBEsol, corrected for its size, and set against HSE06's band edges, with the energies of the states that are stable or nearly so from a larger supercell of 128 atoms at four k-points", "program": "VASP 6.6.1 for the supercells and the alignment of the band edges, and our DFT code for the host's permittivities, gap in HSE06 and competing phases, with our own scripts for the search, the relaxations and the size correction", "known_error": "As it's run here, against 16 measured levels of s and p elements on a site (12 in Si or Ge), this method was 0.09 eV off on average, or 7% of the gap (34% at worst), where guessing mid-gap is 31% off. That passed our mark. It gave no value for 2 more. The tests of the method as it's run here weren't blind: the calculation, and our rules for which values count, were refined after results on those cases had been seen, though nothing was fitted to them. Formation energies were checked only for 8 interstitial 3d metals in Si, and were 0.43 eV (16%) from measured ones on average, and mostly too low.", "formation_energies": "They are VASP's, all raised by 0.05 eV, which is our DFT code's difference from it on single points at a charge of −2, each with its own elements. That is because VASP's PAW files here are lighter."}, "values": {"host_band_gap_in_HSE06_eV": 0.88, "stable_charges": [0, -1, -2], "further_charges_may_be_stable": true, "transition_levels": [{"charges": "0/-1", "rests_on": "a hydrogen-like model with r²SCAN's band mass", "above_valence_band_eV": 0.02, "below_conduction_band_eV": 0.86, "kind": "shallow acceptor"}, {"charges": "-1/-2", "rests_on": "a hydrogen-like model with r²SCAN's band mass", "above_valence_band_eV": 0.06, "below_conduction_band_eV": 0.81, "kind": "shallow acceptor"}], "formation_energy_with_fermi_level_at_valence_band_top_eV": {"0": 2.18, "-1": 2.2, "-2": 2.26}, "formation_energy_with_fermi_level_in_mid_gap_eV": 1.38, "growth_for_these_energies": {"favours_the_defect": "most", "chemical_potentials_from_elements_at_0_K_eV": {"B": 0.0, "Sb": -0.42}, "in_equilibrium_with": ["elemental B", "elemental Ga"]}}, "bader_charges": {"method": "Bader's partition of r²SCAN+rVV10's density in our DFT code, on VASP's structures and spins, in units of e. They are usually much smaller than formal charges.", "by_the_cell's_charge": {"−2": {"guest": -0.65, "atom_that_it_replaces": -0.37, "nearest_neighbours": [{"element": "Ga", "count": 4, "mean_charge": 0.45, "in_the_perfect_crystal": 0.37}]}}}, "second_code": {"method": "Our DFT code repeated the stable states in r²SCAN+rVV10 as single points on VASP's structures and spins, with its own PAW files and its own energies of the elements. It then searched each for a lower electronic state, with the spin free and the atoms held. The structures, the band edges, any change in a larger supercell and any hydrogen-like estimate are taken from the first calculation, so those aren't checked.", "formation_energy_from_the_elements_in_mid_gap": {"VASP_eV": 1.75, "dft_eV": 1.8, "difference_as_percent": 2.9}, "search_by_charge": {"−2": "It found no state more than 0.05 eV lower."}}}, "HSE06": {"method": {"name": "HSE06 supercell at one k-point, with the atoms relaxed from where r²SCAN+rVV10 left them after a search in PBEsol, and corrected for its size, with r²SCAN+rVV10's changes of energy in a larger supercell of 128 atoms at four k-points", "program": "Our DFT code, after the semilocal runs in VASP 6.6.1, with our own scripts for the search, the relaxations and the size correction", "known_error": "As it's run here, against 18 measured levels of s and p elements on a site (13 in Si or Ge), this method was 0.08 eV off on average, or 9% of the gap (36% at worst), and mostly too high, where guessing mid-gap is 32% off. That passed our mark. The tests of the method as it's run here weren't blind: the calculation, and our rules for which values count, were refined after results on those cases had been seen, though nothing was fitted to them."}, "values": {"host_band_gap_eV": 0.88, "stable_charges": [0, -1, -2], "further_charges_may_be_stable": true, "transition_levels": [{"charges": "0/-1", "rests_on": "a hydrogen-like model with r²SCAN's band mass", "above_valence_band_eV": 0.02, "below_conduction_band_eV": 0.86, "kind": "shallow acceptor"}, {"charges": "-1/-2", "rests_on": "a hydrogen-like model with r²SCAN's band mass", "above_valence_band_eV": 0.06, "below_conduction_band_eV": 0.81, "kind": "shallow acceptor"}]}}, "DD-RSH-CAM": {"method": {"name": "DD-RSH-CAM supercell at one k-point, with the atoms relaxed from where r²SCAN+rVV10 left them after a search in PBEsol, and corrected for its size, with r²SCAN+rVV10's changes of energy in a larger supercell of 128 atoms at four k-points", "program": "Our DFT code, after the semilocal runs in VASP 6.6.1, with our own scripts for the search, the relaxations and the size correction", "known_error": "As it's run here, against 16 measured levels of s and p elements on a site (13 in Si or Ge), this method was 0.10 eV off on average, or 10% of the gap (42% at worst), and mostly too high, where guessing mid-gap is 31% off. That passed our mark. It gave no value for 2 more. The tests of the method as it's run here weren't blind: the calculation, and our rules for which values count, were refined after results on those cases had been seen, though nothing was fitted to them."}, "values": {"host_band_gap_eV": 1.01, "stable_charges": [0, -1, -2], "further_charges_may_be_stable": true, "transition_levels": [{"charges": "0/-1", "rests_on": "a hydrogen-like model with r²SCAN's band mass", "above_valence_band_eV": 0.02, "below_conduction_band_eV": 1.0, "kind": "shallow acceptor"}, {"charges": "-1/-2", "rests_on": "a hydrogen-like model with r²SCAN's band mass", "above_valence_band_eV": 0.06, "below_conduction_band_eV": 0.95, "kind": "shallow acceptor"}]}}}, "agreement": "The functionals r²SCAN+rVV10, HSE06 and DD-RSH-CAM agree that this defect can turn negative (an acceptor level), and that it is stable at a charge of 0, −1 and −2. A level counts here however deep it is, and needn't dope the crystal. Further charges may be stable in each. Of the levels that can be compared, (−1/−2) differs most: r²SCAN+rVV10, HSE06 and DD-RSH-CAM make it shallow by the same hydrogen-like model, and differ by 1% of the gap. These results aren't independent: the hybrids start from r²SCAN+rVV10's structures and spins, or from each other's, and try no other charge, and r²SCAN+rVV10 takes HSE06's band edges.", "formation_energy_from_the_elements_in_mid_gap": {"about": "The guest comes from its element at 0 K, and any atom that it replaces returns to its own, so no compound limits their chemical potentials. The Fermi level is in the middle of HSE06's gap, and each method has its own lowest charge there. The elements have r²SCAN's structures and magnetic orders in each method, but for weak moments and moves worth under 0.05 eV, and any change that r²SCAN found in a larger supercell is added in each. Unless it's noted otherwise, the r²SCAN and rev-vdW-DF2 values are VASP's, shifted by our DFT code's difference from it on single points in r²SCAN. The HSE06 value comes from the same code and supercells as its levels, with no dispersion forces. The rev-vdW-DF2 value comes from single points in VASP on r²SCAN's structures and spins, at each charge within 0.5 eV of the lowest in r²SCAN. HSE06's and rev-vdW-DF2's formation energies haven't been checked against measurements.", "r²SCAN+rVV10": {"program": "VASP, shifted towards our DFT code", "charge": -2, "energy_eV": 1.8}, "HSE06": {"program": "our DFT code", "charge": -2, "energy_eV": 1.82, "by_charge_with_fermi_level_at_valence_band_top_eV": {"−2": 2.7}}, "rev-vdW-DF2": {"program": "VASP, shifted towards our DFT code", "charge": -2, "energy_eV": 1.24}, "agreement": {"on_the_sign": "they agree", "spread_eV": 0.58, "spread_as_percent_of_the_mean_size": 36}}, "explaining_quantities": {"about": "These are for the first supercell, and the charges that came out stable, except those whose energy is only an estimate. Each functional relaxes from the last one's structure, and stops once it's predicted to gain under 8 meV more (16 in r²SCAN, after its first step), so distances may be a few hundredths of an Å off its own minimum, or still the last one's. One k-point can split bonds that should be equal, by as much as 6% for a soft centre in a narrow gap, and so a splitting of that size doesn't show a real distortion. A guest's move off its site may be false too. Orbitals are Kohn–Sham ones at the supercell's one k-point, which misses the band edges, and count from that functional's own valence-band top with no correction for the cell's charge, so they aren't transition levels. The nearest atoms needn't all be bonded.", "host_band_edges_on_r²SCAN+rVV10's_structure_with_the_mean_potentials_aligned": {"r²SCAN+rVV10": {"valence_band_top_eV": 0.0, "conduction_band_bottom_eV": 0.5}, "HSE06": {"valence_band_top_eV": -0.2, "conduction_band_bottom_eV": 0.67}}, "host_static_permittivity_in_r²SCAN_principal_values": [16.3, 16.3, 16.3], "r²SCAN+rVV10": {"moments_and_shares": "within VASP's atomic spheres", "nearest_atoms_of_the_replaced_atom_Å": {"Ga": [2.64, 2.64, 2.64, 2.64]}, "by_charge": {"-2": {"no_atom_moved_in_this_functional": true, "nearest_atoms_Å": {"Ga": [2.13, 2.13, 2.14, 2.14]}, "guest_off_its_site_Å": 0.04, "largest_move_of_a_host_atom_Å": 0.53, "the_cell's_moment_μB": 0, "highest_filled_orbital": {"eV": -0.04, "percent_on_the_guest": 3}, "lowest_empty_orbital": {"eV": 1.21, "percent_on_the_guest": 2}}}}, "HSE06": {"moments_and_shares": "Hirshfeld's and Voronoi's, in our DFT code", "nearest_atoms_of_the_replaced_atom_Å": {"Ga": [2.64, 2.64, 2.64, 2.64]}, "by_charge": {"-2": {"nearest_atoms_Å": {"Ga": [2.13, 2.13, 2.14, 2.15]}, "guest_off_its_site_Å": 0.04, "largest_move_of_a_host_atom_Å": 0.53, "the_cell's_moment_μB": 0, "highest_filled_orbital": {"eV": -0.1, "percent_on_the_guest": 3}, "lowest_empty_orbital": {"eV": 1.63, "percent_on_the_guest": 2}}}}, "DD-RSH-CAM": {"moments_and_shares": "Hirshfeld's and Voronoi's, in our DFT code", "nearest_atoms_of_the_replaced_atom_Å": {"Ga": [2.64, 2.64, 2.64, 2.64]}, "by_charge": {"-2": {"no_atom_moved_in_this_functional": true, "nearest_atoms_Å": {"Ga": [2.13, 2.13, 2.14, 2.14]}, "guest_off_its_site_Å": 0.04, "largest_move_of_a_host_atom_Å": 0.53, "the_cell's_moment_μB": 0, "highest_filled_orbital": {"eV": -0.06, "percent_on_the_guest": 3}, "lowest_empty_orbital": {"eV": 1.63, "percent_on_the_guest": 2}}}}}, "structure": {"host": {"relaxed_in": "r²SCAN+rVV10", "relaxed_by": "our DFT code", "cell": {"a": 6.105}, "sites": [["Ga", "4a", 0, 0, 0], ["Sb", "4c", 0.25, 0.25, 0.25]], "starting_structure": "a calculated one from the Materials Project"}, "defect_in_r²SCAN+rVV10": {"supercell_vectors_Å": [[9.157, 0.0, -9.157], [0.0, 9.157, -9.157], [9.157, 9.157, 0.0]], "the_16_nearest_atoms_from_the_guest_by_charge_Å": {"-2": [["Ga", -1.27, 1.18, 1.24], ["Ga", 1.25, 1.18, -1.26], ["Ga", 1.22, -1.28, 1.21], ["Ga", -1.22, -1.28, -1.22], ["Sb", -0.08, 2.94, 2.97], ["Sb", 2.98, 2.94, -0.08], ["Sb", 0.07, 2.94, -2.99], ["Sb", -2.99, 2.94, 0.06], ["Sb", 2.97, -0.1, 2.96], ["Sb", -2.97, -0.1, -2.97], ["Sb", -3.0, -0.01, 2.99], ["Sb", 3.0, -0.01, -3.0], ["Sb", 0.03, -3.02, 2.98], ["Sb", -2.98, -3.02, -0.03], ["Sb", 2.98, -3.02, 0.02], ["Sb", -0.03, -3.02, -2.98]]}}}, "notes": {"on all the methods": ["Charges from 0 to −2 were calculated, in a supercell of 54 atoms whose images lie 12.9 Å apart. There, at one mean-value k-point, away from Γ, VASP relaxed twelve defect structures with PBEsol, and then, with r²SCAN+rVV10, the best at each charge that the defect held. A relaxation stops, often at its first step in the second functional, once it is predicted to gain under 4 meV more in the first or 8 meV in the second (16 after its first step), and that gain is counted. One that runs out of steps may have up to 50 meV left. The size correction (after Kumagai and Oba) uses a static permittivity of 16.3. Across a direct gap of only 0.53 eV that permittivity may be too large, and so the correction too small. Of the structures in PBEsol, 4 began from random distortions, at a charge of −2. Where PBEsol left other forms near the best there, the lowest few were relaxed in r²SCAN+rVV10 too. That stage found no clearly lower state that is counted.", "At a charge of −2, it has 4 Ga at 2.14 Å, where Sb had 4 Ga at 2.64 Å.", "No run was made at a positive charge, since the search stops where PBEsol shows no level of the defect's own for more holes, so such a state isn't ruled out.", "Only the nearest neighbours are listed, so longer bonds may be left out.", "Every value leaves out spin–orbit coupling, which in r²SCAN+rVV10 narrows the host's gap by 0.22 eV (42%).", "The host was relaxed with its symmetry kept. On a coarser k-mesh that both codes took, VASP's gap with the supercell's PAW files differs from our DFT code's in HSE06 by +0.007 eV (+0.8%), and in DD-RSH-CAM by +0.060 eV (+5.9%). The conduction-band bottom is set by our DFT code's gap, so depths below it from VASP's cells would change by as much against VASP's own.", "DD-RSH-CAM's share of exact exchange comes from the electronic permittivity in r²SCAN, and wasn't made self-consistent. Fitted to the screening in the random-phase approximation on r²SCAN's bands, its inverse range is 1.16 Å⁻¹.", "The search can still miss a lower structure. In 91 settled defects of a random sample, twelve further random starting structures at each charge that they held lowered the least energy at some Fermi level by over 0.1 eV in 11, in r²SCAN's first supercell. The median of those falls was 0.4 eV (17% of the gap), and the largest 1.9 eV. Counting unstable charges too, 27 of 424 states fell by over 0.1 eV. This record's values include no such further random structures.", "To scale any error here, 0.1 eV is 11% of this crystal's gap in HSE06. The tests and other runs of ours that the methods' notes cite mostly used earlier builds of the programs."], "on r²SCAN+rVV10": ["Aligned by the mean electrostatic potential, HSE06's valence-band top lies 0.20 eV below r²SCAN+rVV10's, and its conduction-band bottom 0.18 eV above r²SCAN+rVV10's, whose gap is 0.50 eV with the supercell's settings. Unless it is said below, a deep level stays put while those edges move, so its depth changes by that edge's shift.", "With r²SCAN+rVV10, VASP also relaxed the states that are stable or nearly so in a larger supercell, of 128 atoms whose images lie 17.3 Å apart, and corrected them likewise. That changed their energies by −0.09 eV at −2. In that cell they and the perfect crystal were last relaxed with four k-points in place of one, which by itself changed their energies by up to 0.01 eV. The results include those changes, while the structures are the first cell's. Any other charge takes the change of the nearest one that was repeated. Counting from the valence-band top, the first cell alone gave (0/−1) shallow, about 0.016 eV from the valence-band top by a hydrogen-like model; (−1/−2) shallow, about 0.064 eV from the valence-band top by a hydrogen-like model.", "The level (0/−1) is shallow: no deeper state of its hole was found by a search that began in PBEsol, and a hydrogen-like model with a calculated band mass of 0.31 free-electron masses binds it by roughly 0.016 eV. The level (−1/−2) is shallow: no deeper state of its hole was found by a search that began in PBEsol, and a hydrogen-like model with a calculated band mass of 0.31 free-electron masses binds it by roughly 0.064 eV.", "The chemical potentials rest on energies at 0 K in r²SCAN+rVV10, by our DFT code, of the elements, the host and any competing phases, each relaxed within its symmetry and searched for lower magnetic states in small cells. Those phases were picked from lists of known and predicted crystals by earlier calculations and learned potentials' estimates, so one may have been missed. Unmeasured cells that seem to be only the host with a little of the guest weren't counted."], "on HSE06": ["Our DFT code then relaxed the perfect cell and two of the defect's structures in HSE06, on the same lattice but without dispersion forces. The perfect cell's atoms hardly moved. The valence-band top is the perfect cell's highest level, moved by HSE06's step from its k-point to the true top, and the gap of 0.9 eV is HSE06's by our DFT code.", "At each structure's end our DFT code searched for a lower electronic state, with the net spin free. The atoms were held in that search, so it can miss a state that is lower only once they have moved. For the states that count it found none more than 0.03 eV lower.", "With r²SCAN+rVV10, VASP also relaxed the states that are stable or nearly so in a larger supercell, of 128 atoms whose images lie 17.3 Å apart, and corrected them likewise. That changed their energies by −0.09 eV at −2. In that cell they and the perfect crystal were last relaxed with four k-points in place of one, which by itself changed their energies by up to 0.01 eV. HSE06 wasn't run in that cell, and its energies at those charges are given the same changes. Any other charge takes the change of the nearest one that was repeated.", "As the Fermi level rises through the gap, the defect's charge goes from 0 to −1, then −2. (0/−1) is shallow: no deeper state of its hole was found, and a hydrogen-like model with a calculated band mass of 0.31 free-electron masses binds it by roughly 0.016 eV. (−1/−2) is shallow: no deeper state of its hole was found, and a hydrogen-like model with a calculated band mass of 0.31 free-electron masses binds it by roughly 0.064 eV. No positive state was found to be stable in the gap.", "Counting from the valence-band top, the study from r²SCAN+rVV10's energies, in the same gap, has (0/−1) shallow, about 0.016 eV from the valence-band top by a hydrogen-like model; (−1/−2) shallow, about 0.064 eV from the valence-band top by a hydrogen-like model.", "In HSE06 some of the charge is in a band at a charge of −1, so that state is left out.", "The defect's own relaxation in HSE06 gained 0.01 eV at −2.", "These further numbers aren't settled. A state at a charge of −1 isn't counted, since some of the charge is in a band. If it is counted, then by HSE06's own states, at −1 and −2, (−1/−2) lies 0.22 eV above the valence-band top. The energy of so spread a hole depends on the cell. At its one k-point, the perfect crystal's highest filled level lies 0.20 eV below the valence-band top, and the hole gains up to 0.09 eV by exchange with itself.", "A shallow level's depth isn't the hybrid's own, since the model takes the mass and permittivity that the study in r²SCAN used."], "on DD-RSH-CAM": ["Our DFT code then relaxed the perfect cell and two of the defect's structures in DD-RSH-CAM, on the same lattice but without dispersion forces. The perfect cell's atoms hardly moved. The valence-band top is the perfect cell's highest level, moved by DD-RSH-CAM's step from its k-point to the true top, and the gap of 1.0 eV is DD-RSH-CAM's by our DFT code. DD-RSH-CAM's share of exact exchange falls from 100% at short range to 7% at long range, which is the inverse of the crystal's electronic permittivity, and is half way between at 0.4 Å.", "At each structure's end our DFT code searched for a lower electronic state, with the net spin free. The atoms were held in that search, so it can miss a state that is lower only once they have moved. For the states that count it found none more than 0.03 eV lower.", "With r²SCAN+rVV10, VASP also relaxed the states that are stable or nearly so in a larger supercell, of 128 atoms whose images lie 17.3 Å apart, and corrected them likewise. That changed their energies by −0.09 eV at −2. In that cell they and the perfect crystal were last relaxed with four k-points in place of one, which by itself changed their energies by up to 0.01 eV. DD-RSH-CAM wasn't run in that cell, and its energies at those charges are given the same changes. Any other charge takes the change of the nearest one that was repeated.", "As the Fermi level rises through the gap, the defect's charge goes from 0 to −1, then −2. (0/−1) is shallow: no deeper state of its hole was found, and a hydrogen-like model with a calculated band mass of 0.31 free-electron masses binds it by roughly 0.016 eV. (−1/−2) is shallow: no deeper state of its hole was found, and a hydrogen-like model with a calculated band mass of 0.31 free-electron masses binds it by roughly 0.064 eV. No positive state was found to be stable in the gap.", "Counting from the valence-band top, the study from r²SCAN+rVV10's energies, in HSE06's gap of 0.9 eV, has (0/−1) shallow, about 0.016 eV from the valence-band top by a hydrogen-like model; (−1/−2) shallow, about 0.064 eV from the valence-band top by a hydrogen-like model.", "In DD-RSH-CAM some of the charge is in a band at a charge of −1, so that state is left out.", "The defect's own relaxation in DD-RSH-CAM gained 0.00 eV at −2.", "These further numbers aren't settled. A state at a charge of −1 isn't counted, since some of the charge is in a band. If it is counted, then by DD-RSH-CAM's own states, at −1 and −2, (−1/−2) lies 0.28 eV above the valence-band top. The energy of so spread a hole depends on the cell. At its one k-point, the perfect crystal's highest filled level lies 0.17 eV below the valence-band top, and the hole gains up to 0.11 eV by exchange with itself.", "A shallow level's depth isn't the hybrid's own, since the model takes the mass and permittivity that the study in r²SCAN used."]}, "run_times": ["HSE06 single point, with a search for lower states, in our DFT code (54 atoms): 175 s on 8 vCPUs (AMD EPYC).", "HSE06 relaxation, with a search for lower states, in our DFT code, 3 runs (54 atoms): 77 to 355 s each on 8 vCPUs (AMD EPYC).", "HSE06 band edges of the host in our DFT code (2 atoms): 7 s on 16 vCPUs (AMD EPYC).", "DD-RSH-CAM single point, with a search for lower states, in our DFT code (54 atoms): 216 s on 8 vCPUs (AMD EPYC).", "DD-RSH-CAM relaxation, with a search for lower states, in our DFT code, 3 runs (54 atoms): 134 to 1,007 s each on 8 vCPUs (AMD EPYC, Intel Xeon).", "DD-RSH-CAM band edges of the host in our DFT code (2 atoms): 6 s on 16 vCPUs (AMD EPYC).", "HSE06 single point of a reference in our DFT code, 2 runs (2 to 12 atoms): 18 s each on 8 vCPUs (AMD EPYC).", "r²SCAN+rVV10 single point, with a search for lower states, in our DFT code, 2 runs (54 atoms): 44 s each on 8 vCPUs (AMD EPYC).", "r²SCAN+rVV10 single point of a reference in our DFT code, 2 runs (2 to 12 atoms): 3 to 5 s each on 8 vCPUs (AMD EPYC, Intel Xeon)."]}